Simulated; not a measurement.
{"formula": "NiSi", "space_group": "Pnma", "property": "surface energy and work function", "of": {"face": "(0 0 1)", "termination": "Si, with Ni at 0.58 Å beneath it as cut"}, "method": {"name": "r²SCAN on a slab", "program": "dft", "known_error": "In our r²SCAN tests, work functions were 0.2 eV too low on average and up to 0.7 (37 faces of 16 crystals), and five elements' mean surface energies within 21% of measurement; compounds' are untested."}, "notes": ["The slab has no spin, so any moment that Ni would take up at the face is left out.", "The surface stress is rough: in our test on one face of a metal, it went from 0.8 to 1.9 N/m with the mesh and the thickness.", "The cut breaks 23.4 Ni–Si (2.26 to 2.36 Å), 11.7 Ni–Ni (2.69 Å) and 11.7 Si–Si (2.65 Å) bonds per nm², for the two new faces together.", "The slab is bare and stoichiometric. A learned potential (PET-OMat) chose its cut and starting positions, from which r²SCAN relaxed it. A reconstruction may have been missed, and no other thickness was tried."], "caution": "The crystal's structure or ground state is in some doubt; see the notes after the results.", "values": {"surface_energy_J_per_m2": 1.91, "work_function_eV": 4.51, "tensile_surface_stress_averaged_over_directions_N_per_m": 0.3, "outer_atoms_move_out_from_slab_middle_A": {"Si": {"least": -0.42, "greatest": -0.04}}}, "measured": ["Measured on NiSi (Pnma): work function 4.7 eV.", "Measured on NiSi (Pnma): work function 4.82 eV."], "structure": {"cell": {"a": 5.105, "b": 3.353, "c": 5.559}, "sites": [["Ni", "4c", 0.0079, 0.25, 0.1888], ["Si", "4c", 0.1787, 0.25, 0.584]], "relaxed_in": "r²SCAN", "starting_structure": "a measured one from the Crystallography Open Database", "slab": {"atoms": 48, "thickness_A": 16.7, "surface_cell": {"a": 5.1, "b": 6.71, "gamma": 90.0}}}, "ground_state": {"method": "r²SCAN", "program": "dft", "energy_above_hull_meV_per_atom": 0, "magnetic_order": "none"}, "notes_on_the_results": {"notes": ["Relaxing doubles the face's cell.", "The remaining notes are on the crystal's structure and ground state.", "Learned potentials relaxed some other structures of this formula and put them higher, and DFT didn't calculate them, so one may still be lower."]}, "run_times": {"this_property": ["The learned potential PET-OMat, screening and relaxations of candidate slabs, 3 runs (at most 112 atoms): from 37 s (1 face) to 3.2 min (13 faces) on 16 vCPUs (Intel Xeon), summing to 4.5 min.", "r²SCAN relaxation in a fixed cell, 3 runs (cell with vacuum): from 74 s (24 atoms, 77 k-points, 4 steps) to 9.0 min (48 atoms, 48 k-points, 5 steps) on 16 vCPUs, summing to 12 min.", "r²SCAN single point, 6 runs: from 15 s (16 atoms, 1,188 k-points) to 3.2 min (48 atoms, 99 k-points, cell with vacuum) on 16 vCPUs, summing to 6.8 min.", "Together these used 6.1 vCPU-hours.", "These runs were for 3 cuts of its faces together."]}}